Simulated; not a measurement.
{"formula": "SrVO2(PO4)", "space_group": "P2_1/c", "property": "band gap", "method": {"name": "HSE06, without phonons or spin–orbit coupling, but for the values that name the coupling", "program": "dft", "known_error": "In our tests on 35 oxides of early transition metals to which it gave over 4 eV, HSE06's gap was always wider than the measured one, mostly an edge of absorption, by 1.0 eV on average."}, "notes": ["Coordinates of k are in the reciprocal axes of the conventional cell."], "structure": {"cell": {"a": 5.49, "b": 9.8, "c": 8.494, "beta": 91.06}, "sites": [["Sr", "4e", 0.1467, 0.1875, 0.4249], ["V", "4e", 0.3379, 0.59, 0.4117], ["P", "4e", 0.3363, 0.608, 0.7852], ["O", "4e", 0.0817, 0.635, 0.3295], ["O", "4e", 0.1184, 0.578, 0.885], ["O", "4e", 0.2571, 0.6618, 0.6183], ["O", "4e", 0.3105, 0.0734, 0.9673], ["O", "4e", 0.4741, 0.031, 0.2702], ["O", "4e", 0.4924, 0.2169, 0.6411]], "relaxed_in": "r²SCAN", "starting_structure": "a measured one from the Crystallography Open Database"}, "values": {"band_gap_eV": 4.08, "gap_type": "indirect", "valence_top_at": "Γ", "conduction_bottom_at": "zone-boundary point k = (0.5, 0, 0)", "least_direct_gap_eV": 4.18, "least_direct_gap_at": "Γ", "band_gap_with_spin_orbit_eV": 4.08}, "ground_state": {"method": "r²SCAN", "program": "dft", "energy_above_hull_meV_per_atom": 0, "band_gap_eV": 2.78, "magnetic_order": "none"}, "notes_on_the_results": {"notes": ["Spin–orbit coupling doesn't change the gap in r²SCAN on this structure, and so is taken not to change HSE06's."]}, "run_times": {"this_property": ["HSE06 single point (36 atoms, 24 k-points): 3.1 min on 16 vCPUs (AMD EPYC).", "r²SCAN+SOC single point with band energies (36 atoms, 24 k-points, with a search for the band edges over many further k-points): 21 min on 16 vCPUs (AMD EPYC).", "Together these used 6.6 vCPU-hours.", "Of these, the runs added for a study of the band edges with spin–orbit coupling (methods run: r²SCAN+SOC) used 5.7 vCPU-hours.", "A calculation may also rest on runs that weren't added for it."]}}